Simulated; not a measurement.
{"formula": "YbGa4", "space_group": "I4/mmm", "property": "orbital make-up of the electronic states", "method": {"name": "r²SCAN, with Löwdin's projections of the states", "program": "our DFT code", "known_error": "In our tests on 61 crystals, our DFT code and VASP agreed within 0.05 eV on a centre and 1 point on a share nine times in ten, but another choice of orbitals often changes a share by 10 to 60% of itself, and typically moves a centre by 0.1 eV, or by 0.3 for an early metal's d and 0.7 for a metal's p."}, "notes": ["Our DFT code projects the states on free atoms' orbitals, made orthogonal by Löwdin's method, and our own script averages over energy, so counts and shares are approximate.", "A shell's centre is the mean energy of the middle 80% of its filled states, over all its element's atoms, and its marks are the means around their 10% and 90% points. Its count includes its share of the bonds, so a formally empty shell has one too.", "Energies are from the Fermi level, and states are counted down to −12 eV, or −17 for Yb 5d, Ga 4s and Ga 4p. A shell may have gaps between its marks, so its centre is a mean and needn't be a level. Weight in a distant band can pull a mark far out, and the centre too.", "Densities of states are of both spins, and are converged to about 5%, except beside narrow peaks and in dips. Those at the Fermi level are averaged over about 0.1 eV, so beside a steep edge they take in its tail.", "The rest of the states lies in shells that aren't named, such as most elements' outer s, or in no orbital, as between the atoms. Most metals' empty p shells aren't projected on, so their neighbours' counts and shares take in part of that weight.", "The d shell of Yb is wide enough to take in part of the neighbours' states, so its weight in the filled states and at the Fermi level can be too high.", "These states are calculated without spin–orbit coupling, which would split Yb 4f.", "The remaining notes are on the crystal's structure and ground state.", "r²SCAN binds trivalent Yb too weakly, by about 0.6 eV for each Yb atom beyond its usual error, and divalent YbCl₂ by 0.4, in our tests against measurement. It also puts Yb's filled 4f levels too high, which narrows the gap of a compound of divalent Yb or closes it."], "values": {"filled_shells": {"Yb 5d": {"electrons_per_atom": 1.7, "centre_eV": -4.25, "lower_mark_eV": -9.5, "upper_mark_eV": -0.8}, "Yb 4f": {"electrons_per_atom": 13.8, "centre_eV": -0.46, "lower_mark_eV": -0.5, "upper_mark_eV": -0.4}, "Ga 4s": {"electrons_per_atom": 1.0, "centre_eV": -7.06, "lower_mark_eV": -10.8, "upper_mark_eV": -2.3}, "Ga 4p": {"electrons_per_atom": 2.1, "centre_eV": -4.01, "lower_mark_eV": -9.0, "upper_mark_eV": -1.1}}, "states_at_the_fermi_level_per_eV_per_atom": 0.26, "mean_states_per_eV_per_atom_in_ranges_from_the_fermi_level": {"−1.5 to 0 eV": 2.08, "−0.3 to 0 eV": 0.44, "0 to 0.3 eV": 0.22, "0 to 1.5 eV": 0.4}, "shares_at_the_fermi_level_percent": {"Ga 4p": 41, "Yb 4f": 30, "Ga 4s": 14, "Yb 5d": 11, "the rest": 4}, "states_at_the_fermi_level_per_eV_per_atom_of_its_element": {"Yb 5d": 0.14, "Yb 4f": 0.39, "Ga 4s": 0.047, "Ga 4p": 0.13}}, "structure": {"cell": {"a": 4.287, "c": 10.53}, "sites": [["Yb", "2a", 0, 0, 0], ["Ga", "4d", 0, 0.5, 0.25], ["Ga", "4e", 0, 0, 0.3852]], "relaxed_in": "r²SCAN", "starting_structure": "a calculated one from the Materials Project"}, "ground_state": {"method": "r²SCAN", "program": "our DFT code", "energy_above_hull_meV_per_atom": 0, "magnetic_order": "none"}, "notes_on_the_results": {"notes": ["Within 1.5 eV of the Fermi level the density of states, per eV and atom and averaged over about 0.1 eV, is highest (12.80) at −0.45 eV. It stays above half of that from −0.58 to −0.38 eV. Within 1.5 eV of the Fermi level it is lowest (0.21) at +0.10 eV.", "The remaining notes are on the crystal's structure and ground state.", "Spin–orbit coupling takes the ground state's density of states at the Fermi level from 0.26 to 0.41 per eV per atom."]}, "run_times": {"this_property": ["Our DFT code, r²SCAN single point with density of states (5 atoms, 9×9×9 k-mesh, 17×17×17 k-mesh for the density of states): 31 s on 4 vCPUs (AMD EPYC)."]}}